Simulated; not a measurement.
{"formula": "ReI3", "space_group": "P2_1/m", "property": "spin–orbit splittings at the band edges", "method": {"name": "r²SCAN with spin–orbit coupling", "program": "dft", "known_error": "In our tests on 11 semiconductors with no atom heavier than tellurium, r²SCAN's split-off energies were typically 5% under the measured ones (in Carrier and Wei, arXiv:cond-mat/0403409), while its gaps are usually too narrow, and its spin splittings have had only one test against measurement (Sakano et al., arXiv:1205.3005)."}, "notes": ["The bands, and so the gap, were made self-consistent with spin–orbit coupling, with no atom moved.", "The crystal has an inversion, which with time reversal keeps every level twofold, so no band's spins are split.", "Coordinates of k are in the reciprocal axes of the conventional cell."], "caution": "The crystal's structure or ground state is in some doubt; see the notes after the results.", "values": {"r²SCAN_gap_without_the_coupling_eV": 0.95, "r²SCAN_gap_with_the_coupling_eV": 0.9, "valence_top_at": "Γ", "conduction_bottom_at": "near k = (0, 0.21, 0.5)", "valence_spin_splitting_meV": 0, "valence_spin_splitting_coefficient_α_eV_Å": 0, "conduction_spin_splitting_meV": 0, "conduction_spin_splitting_coefficient_α_eV_Å": 0}, "structure": {"cell": {"a": 8.826, "b": 11.366, "c": 9.31, "beta": 109.68}, "sites": [["Re", "2e", 0.1743, 0.25, 0.364], ["Re", "4f", 0.1697, 0.1411, 0.1385], ["I", "2e", 0.1546, 0.25, 0.8694], ["I", "2e", 0.4613, 0.25, 0.5634], ["I", "2e", 0.8909, 0.25, 0.3932], ["I", "4f", 0.1535, 0.5907, 0.9832], ["I", "4f", 0.1719, 0.0082, 0.3868], ["I", "4f", 0.4758, 0.0899, 0.1947]], "relaxed_in": "r²SCAN+rVV10", "starting_structure": "a calculated one from the Materials Project"}, "ground_state": {"method": "r²SCAN+rVV10", "program": "dft", "energy_above_hull_meV_per_atom": 0, "magnetic_order": "none"}, "notes_on_the_results": {"notes": ["Without the coupling, neither edge is a threefold level that lies clear of the other bands, so no split-off energy is given.", "The remaining notes are on the crystal's structure and ground state.", "At its size, the gap in r²SCAN+rVV10 is typically 20 to 40% too narrow, by our tests, and can be under half the real one."]}, "run_times": {"this_property": ["r²SCAN single point (24 atoms, 12 k-points): 35 s on 4 vCPUs (AMD EPYC).", "r²SCAN single point (24 atoms, 48 k-points): 25 s on 16 vCPUs (AMD EPYC).", "r²SCAN single point with band energies, 2 runs (24 atoms, 36 k-points): 25 s (bands at 15 k-points) and 80 s (bands at 71 k-points) on 16 vCPUs (AMD EPYC).", "r²SCAN+SOC single point with band energies (24 atoms, 20 k-points, with a search for the band edges over many further k-points): 56 s on 16 vCPUs (AMD EPYC).", "Together these used 52 vCPU-minutes."]}}